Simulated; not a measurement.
{"formula": "ScAl2Ge", "space_group": "P4/mmm", "property": "plasma frequency and Fermi velocity", "method": {"name": "r²SCAN", "program": "The DFT code and BoltzTraP2 26.3.1", "known_error": "In our tests on 28 metals, its plasma frequencies missed the measured ones by 13% in the median and were mostly too high, most of all in the magnets Fe and FeSn, at 1.7 and 2.6 times the measured."}, "notes": ["BoltzTraP2 interpolated the bands from 648 irreducible k-points. The sums over the Fermi surface are at 300 K, without spin–orbit coupling. The plasma frequency is Drude's, unscreened. All electrons are taken to have one mean free path λ, which isn't calculated. Correlations that make electrons heavier are left out."], "caution": "The crystal's structure or ground state is in some doubt; see the notes after the results.", "structure": {"cell": {"a": 3.995, "c": 4.325}, "sites": [["Sc", "1a", 0, 0, 0], ["Al", "2e", 0, 0.5, 0.5], ["Ge", "1c", 0.5, 0.5, 0]], "relaxed_in": "r²SCAN", "starting_structure": "a calculated one from the Alexandria database"}, "values": {"plasma_frequency_eV": 6.36, "rms_fermi_velocity_1e5_m_per_s": 8.69, "resistivity_times_mean_free_path_1e-16_ohm_m2": 11.5, "lowest_plasma_frequency_eV": 6.19, "highest_plasma_frequency_eV": 6.7, "resistivity_times_mean_free_path_along_best_axis_1e-16_ohm_m2": 10.3, "resistivity_times_mean_free_path_along_worst_axis_1e-16_ohm_m2": 12.3}, "ground_state": {"method": "r²SCAN", "program": "dft", "energy_above_hull_meV_per_atom": 79, "magnetic_order": "none"}, "notes_on_the_results": {"notes": ["The plasma frequency is 6.19 eV in the ab plane and 6.70 along c, with a root mean square of 6.36. On their own k-mesh, these sums have 0.35 states per eV and atom at the Fermi level.", "The resistivity times λ is 12.3 × 10⁻¹⁶ Ω m² in the ab plane and 10.3 along c, with a harmonic mean of 11.5.", "The remaining notes are on the crystal's structure and ground state.", "Another structure of this formula, one from Alexandria in space group I4/mmm, lies 35 meV per atom below the crystal."]}, "run_times": {"this_property": ["r²SCAN single point with band energies, 5 runs (4 atoms, 588 k-points): from 6 s (bands at 112 k-points) to 22 s (bands at 320 k-points) on 4 vCPUs (Intel Xeon), summing to 57 s.", "BoltzTraP2, band interpolation and Boltzmann transport, 3 runs (4 atoms, 3 bands): from 8 s (273 irreducible k-points) to 9 s (648 irreducible k-points) on 4 vCPUs (AMD EPYC), summing to 26 s.", "Together these used 5.5 vCPU-minutes."]}}